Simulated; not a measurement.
{"formula": "MnCo6Al5", "space_group": "Cmmm", "property": "magnetic ground state among collinear orders", "method": {"name": "r²SCAN", "program": "dft", "known_error": "On metals of V to Ni other than oxides and halides in our tests, it told rightly whether a magnet has a net moment or is an antiferromagnet in 82 of 96, made strong magnets' net moments 14% too large on average, and gave moments to 13 of 22 that have no magnetic order. Its competing phases and elements may have used one too. Put on one zero, their energies agreed within 0.13 meV per atom in nine of ten, but about one magnetic run in fifty ended in another state."}, "notes": ["The moments are spins alone, and a site's is that within a sphere whose radius is about 0.4 of its atom's shortest bond.", "A label such as Co1 counts that element's sites, in the structure's order.", "r²SCAN puts the magnetic metals Cr, Fe and Co too low in energy beside many of their compounds, so one that has been made can seem unstable, most of all where that element is among its competing phases.", "r²SCAN can give a metal moments that are too large, or that the real one lacks, and can choose the wrong order."], "caution": "Some of these results are doubtful; see the notes after them.", "structure": {"cell": {"a": 4.037, "b": 12.124, "c": 5.604}, "sites": [["Mn", "2a", 0, 0, 0], ["Co", "4l", 0, 0.5, 0.2526], ["Co", "8n", 0, 0.1671, 0.2502], ["Al", "2d", 0, 0, 0.5], ["Al", "4i", 0, 0.3349, 0], ["Al", "4j", 0, 0.3329, 0.5]], "relaxed_in": "r²SCAN", "starting_structure": "a calculated one from the Alexandria database"}, "values": {"magnetic_order": "antiferromagnetic", "kind_of_order_is_decided_in_this_method": true, "net_moment_μB_per_formula_unit": 0.0, "site_moments_μB": {"Mn": [3.2, -3.2], "Co1": [0.84, -0.84], "Co2": [0.56, -0.56], "Al2": [0.06, -0.06]}, "list_of_orders": [{"order": "the ground state's order (spins opposed in none of the Mn–Mn pairs at 4.01 Å, all at 5.66 Å and none at 6.34 Å)", "energy_meV_per_magnetic_atom": -7.5}, {"order": "spins opposed in none of the Mn–Mn pairs at 4.01 Å, none at 5.66 Å and all at 6.34 Å", "energy_meV_per_magnetic_atom": -4.7}, {"order": "parallel spins", "energy_meV_per_magnetic_atom": 0}, {"order": "spins opposed in none of the Mn–Mn pairs at 4.01 Å, all at 5.66 Å and all at 6.34 Å", "energy_meV_per_magnetic_atom": 5.1}, {"order": "spins opposed in all of the Mn–Mn pairs at 4.01 Å, none at 5.66 Å and half at 6.34 Å", "energy_meV_per_magnetic_atom": 21}]}, "ground_state": {"method": "r²SCAN", "program": "dft", "energy_above_hull_meV_per_atom": 16}, "notes_on_the_results": {"notes": ["By their coarse meshes of k-points, the list's energies can be several meV off.", "Spins are parallel out to 2.47 Å, and opposed in all of the Co1–Co1 pairs at 2.77 Å and in half of the Co2–Co2 pairs at 2.80 Å. The spins form (001) layers 1.4 to 2.8 Å apart, three up and three down.", "This is the lowest state found from 13 collinear starts. The list's distances and energies, per Mn or Co atom, are from rougher runs with fewer k-points, on the structure relaxed from parallel spins. With the two compared states relaxed and with the full k-points, this state lies 10.0 meV per Mn or Co atom below parallel spins. The list leaves out further states, from +24 up."]}}